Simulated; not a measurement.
{"formula": "LaV2O6(IO3)", "space_group": "Pbcm", "property": "point defect", "of": {"defect": "V on La's site"}, "method": {"name": "r²SCAN supercell at one k-point, searched from several starting structures in PBEsol, relaxed in VASP, given its energies by single points in our DFT code, corrected for its size, and set against HSE06's band edges", "program": "VASP 6.6.1 for the supercells' structures, with our DFT code for their energies, our DFT code for the band edges and the permittivity, our DFT code for the search for higher spins, and pydefect 0.10.1 for the correction", "known_error": "This sort of defect wasn't checked systematically, but donors' levels deeper than 0.1 eV were 0.4 eV from measured ones on average, and anion vacancies' 0.6 eV; formation energies were 0.5 eV off for Schottky and Frenkel pairs, nearly all in halides, and a like calculation of neutral oxygen vacancies was 0.8 eV off. All those tests but the oxygen vacancies' had VASP's energies for the supercells, and not our DFT code's. For those energies the cells weren't relaxed again in our DFT code, which would usually change the energies only slightly. A capture's relaxation and emission peak are more sensitive to that."}, "notes": ["Charges from +3 to −2 were calculated, in a supercell of 104 atoms whose images lie 10.2 Å apart. There, at one mean-value k-point, away from Γ, VASP relaxed 31 defect structures with PBEsol, and then, with r²SCAN, the best at each charge that the defect held. A relaxation stops, often at its first step in the second functional, once it is predicted to gain under 4 meV more in the first or 8 meV in the second, and that gain is counted. One that runs out of steps may have up to 50 meV left. The size correction (after Kumagai and Oba) uses a static permittivity of 12 to 22 by axis.", "Only the nearest neighbours are listed, so longer bonds may be left out. In such a compound of V, HSE06's gap may be too wide as well as too narrow, and the levels' depths err with it. The edges' error also passes into the formation energies of charged states, and of those with a shallow or localised carrier.", "The remaining notes are on the crystal's structure and ground state.", "In our tests on thirteen oxides of pentavalent V, the gap in r²SCAN was from 13% narrower than the measured one to 30% wider, and more often wider."], "caution": "Some of these results are doubtful; see the notes after them.", "structure": {"cell": {"a": 7.105, "b": 14.63, "c": 7.285}, "sites": [["La", "4d", 0.1521, 0.0485, 0.25], ["V", "4c", 0.4726, 0.25, 0], ["V", "4d", 0.1789, 0.7711, 0.25], ["I", "4d", 0.2961, 0.4421, 0.25], ["O", "4c", 0.7442, 0.25, 0], ["O", "4d", 0.0095, 0.6951, 0.25], ["O", "4d", 0.0833, 0.8735, 0.25], ["O", "4d", 0.4619, 0.7768, 0.25], ["O", "4d", 0.4773, 0.9953, 0.25], ["O", "8e", 0.1761, 0.5082, 0.0718], ["O", "8e", 0.3404, 0.1591, 0.0416]], "relaxed_in": "r²SCAN", "starting_structure": "a measured one from the Crystallography Open Database"}, "values": {"host_band_gap_eV": 3.95, "stable_charges": null, "transition_levels": [{"charges": "+3/+2", "above_valence_band_eV": null, "below_conduction_band_eV": null}, {"charges": "+2/+1", "above_valence_band_eV": null, "below_conduction_band_eV": null}, {"charges": "+1/0", "above_valence_band_eV": 2.27, "below_conduction_band_eV": 1.68}, {"charges": "0/-1", "above_valence_band_eV": 3.11, "below_conduction_band_eV": 0.84}], "formation_energy_with_fermi_level_at_valence_band_top_eV": {"+3": null, "+2": null, "+1": 0.85, "0": 3.12, "-1": 6.24}, "formation_energy_with_fermi_level_in_mid_gap_eV": 2.83, "growth_for_these_energies": {"chemical_potentials_from_elements_at_0_K_eV": {"V": -8.67, "La": -11.05}, "in_equilibrium_with": ["solid LaVO₄ from the Materials Project", "solid V₂O₅ from our own calculations"]}, "unpaired_electrons": {"+3": 1, "+2": 0, "+1": 1, "0": 2, "-1": null}}, "ground_state": {"method": "r²SCAN", "program": "our DFT code", "energy_above_hull_meV_per_atom": 0, "magnetic_order": "none"}, "notes_on_the_results": {"notes": ["Aligned by the mean electrostatic potential, HSE06's valence-band top lies 0.61 eV below r²SCAN's, and its conduction-band bottom 0.55 eV above r²SCAN's, whose gap is 2.80 eV with the supercell's settings. These values leave out spin–orbit coupling, which hardly changes the ground state's gap. Unless it is said below, a deep level stays put while those edges move, so its depth changes by that edge's shift.", "The formation energies and levels are from single points in our DFT code with r²SCAN, at the same k-point, on the structures that VASP relaxed: the perfect cell's and the defect's at charges of +3, +2, +1, 0, −1 and −2, and also as the trapped electron distorts it. The elements' energies are our DFT code's too, as the chemical potentials are. The structures, the spins, the orbitals that decide which states count and the relaxation that follows a capture are VASP's. So are r²SCAN's own gap and band edges above, and the energy by which the perfect crystal traps a carrier, which therefore compares only roughly with the energies here.", "It isn't clear whether one of its orbitals shifts with a band edge from r²SCAN to HSE06, which leaves its level (+3/+2) unsettled.", "At a charge of +2, it has 6 O at 1.72 to 2.07 Å, where La had 9 O at 2.43 to 2.73 Å (of which 3 O are now 3.64 to 3.71 Å away), and lies 0.9 Å off the site, and 3 O atoms have moved 1.0 to 1.1 Å off their sites. At a charge of +1, with one unpaired electron and 78% of the atoms' spin on one V, it has 6 O at 1.61 to 2.12 Å, where La had 9 O at 2.43 to 2.73 Å (of which 3 O are now 3.62 to 3.71 Å away), and lies 0.9 Å off the site, and one O atom has moved 1.3 Å towards the defect's site. At a charge of +3, with one unpaired electron and 86% of the atoms' spin on seven O and one I, it has 6 O at 1.64 to 2.10 Å, where La had 9 O at 2.43 to 2.73 Å (of which 3 O are now 3.66 to 3.72 Å away), and lies 1.0 Å off the site, and 3 O atoms have moved 1.0 to 1.2 Å off their sites. At a charge of 0, with two unpaired electrons and 74% of the atoms' spin on two V, it has 6 O at 1.74 to 2.19 Å, where La had 9 O at 2.43 to 2.73 Å (of which 3 O are now 3.74 Å away), and lies 1.0 Å off the site, and 4 O atoms have moved 0.8 to 0.9 Å off their sites. At a charge of −1, with three unpaired electrons and 78% of the atoms' spin on three V, it has 6 O at 1.74 to 2.24 Å, where La had 9 O at 2.43 to 2.73 Å (of which 3 O are now 3.72 to 3.78 Å away), and lies 1.0 Å off the site, and 4 O atoms have moved 0.7 to 0.9 Å off their sites.", "At a charge of −2 it or the atoms near it can rearrange, but the best such structure that was found seems to miss being stable by 0.01 eV (which isn't settled) where it comes nearest: it has 7 O at 1.58 to 2.54 Å, where La had 9 O at 2.43 to 2.73 Å (of which 2 O are now 3.27 Å away), and lies 0.5 Å off the site, and one O atom has moved 1.3 Å towards the defect's site.", "By these energies the crystal can't form from I₂ and O₂ at 1000 K and 1 bar (−1.06 eV for I and −1.10 eV for O), so the growth that needs the least of those gases is taken, whether or not it is the best.", "Where a closed shell's last filled and first empty orbitals lay close in energy and were at least partly localised, our DFT code relaxed it in r²SCAN both without spin and as a triplet. For the charge of −2, where they lay 0.06 eV apart, the triplet puts an electron into the conduction band, and so isn't counted as a state of the defect; its total energy is 0.40 eV lower than the closed shell's. With the true, wider gap the defect might hold such a triplet, so the spin at −2 is unsure in r²SCAN. No state with opposed spins and no net moment was sought.", "For the charge of −2 the higher spin is passed over only for how its spread carriers are counted. With the true, wider gap the defect might hold them otherwise than in r²SCAN, and that spin might then be the lower. So the energy at a charge of −2 turns on that, and isn't settled. That leaves the list of stable charges unsettled.", "Where V has a partly filled d or f shell, its levels are less sure, since r²SCAN misplaces such a shell. The spin isn't settled, since with one unpaired electron the charge of −1 lies only about 0.01 eV higher than with three.", "These numbers aren't settled, and are only for information. The charges that came out stable are +3, +2, +1, 0 and −1. With the Fermi level at the valence-band top, the formation energy came out at −1.92 eV at a charge of +3 and 10.19 eV at −2.", "With the Fermi level near enough to the valence-band top its energy may be below zero, and if so it would form until it had pushed the Fermi level back.", "At one or more charges, the potentials at the distant atoms, on which the correction for the supercell's size is aligned, disagree among themselves. So that correction is unusually uncertain there, and the values that it's likeliest to spoil aren't given."]}, "run_times": {"this_property": ["Our DFT code, r²SCAN single point (52 atoms, 18 k-points): 28 s on 4 vCPUs (AMD EPYC).", "Our DFT code, HSE06 single point with band energies (52 atoms, 18 k-points, bands at 1 k-point): 7.7 min on 32 vCPUs (AMD EPYC).", "Our DFT code, r²SCAN single point with band energies (52 atoms, 24 k-points, bands at 4 k-points): 16 s on 16 vCPUs (AMD EPYC).", "Our DFT code, r²SCAN DFPT Γ-point phonons, permittivity and Born charges with their ground state (52 atoms, 24 k-points, further k-points of its own for the field's response): 6.4 min on 16 vCPUs (AMD EPYC).", "pydefect, finite-size charge corrections, 36 runs: 2 to 9 s each on 4 vCPUs, summing to 95 s.", "Our DFT code, r²SCAN relaxation of a supercell's atoms, to compare its spins (104 atoms, 1 k-point, 4 steps): 6.8 min on 4 vCPUs (Intel Xeon).", "Our DFT code, r²SCAN relaxation of a supercell's atoms, to compare its spins (104 atoms, 1 k-point, spin-polarised, 5 steps): 6.6 min on 16 vCPUs (Intel Xeon).", "Our DFT code, r²SCAN single point, 8 runs (104 atoms, 1 k-point): from 61 s to 6.6 min (spin-polarised, charged cell) on 4 vCPUs (Intel Xeon), summing to 23 min.", "Our DFT code, r²SCAN single point with band energies (52 atoms, 24 k-points, bands at 12 k-points): 3.2 min on 4 vCPUs (Intel Xeon).", "Its runs, timed or not, include those on the perfect crystal, and any on an element, but not those behind its hull of competing phases."]}}